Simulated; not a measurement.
{"material": "amorphous In₉₄Hf₆ oxide", "family": "amorphous oxide semiconductors", "design": {"base": "In", "second": "Hf", "second_percent": 6, "third": null, "third_percent": 0, "fourth": null, "fourth_percent": 0}, "nominal_atomic_percent": {"Hf": 2.37, "In": 37.15, "O": 60.47}, "method": "One cell of this glass, which learned potentials quenched from the melt and DFT then relaxed. One cell's values scatter about the glass's. Springs kept the hot anions from pairing. So fast a quench leaves more disorder than a real glass has, and the composition may really crystallise or unmix. VASP then calculated the cells in r²SCAN+rVV10 at one k-point, without spin. A cell counts as relaxed if no force is over 0.15 eV/Å. A learned potential proposes how the ions follow a strain or a field, and directions in which it slides are pinned. That can leave one cell's modulus a fifth too high. The moduli are Voigt's averages, an upper bound. Neighbours are counted within 1.32 times the cation's usual distance to its three nearest anions, and their means are over the cations. The mean bond length averages each kind of bond's median. The formation energy is from the elements' crystals and molecules, whose runs had their own cutoff and k-meshes, with no correction. The electrons' responses are plain r²SCAN's. The spectrum is of independent electrons on a finer mesh, with the empty bands raised by HSE06's shift. Tauc's line is fitted where α is 30,000 to 200,000 per cm, and no gap is given where it ends well below the cells' lowest transitions. The index is at 633 nm, from ε∞ in a finite field, with that spectrum's dispersion.", "check_against_measurements": {"summary": "Against measurements on dense films and bulk glasses of oxides and oxynitrides, this method's mean error, and its root-mean-square error in a change, were: density 1% low and 5% (45 cases); Young's modulus 18% low and 21% (29 cases); index 1% high and 3% (34 cases); dielectric constant κ 3% low and 37% (76 cases); Tauc gap 13% low and 23% (31 cases, and 1 with no value). Over amorphous materials of all sorts, they were 1% high and 2% for 50 bond lengths, and 1% high and 13% for 53 coordination numbers. No formation energy or thermal conductivity was compared.", "properties": {"density": {"bar": "met", "least_change_taken_as_resolved": "12%"}, "Young's modulus": {"bar": "missed, with an error in a change of 21% (23% among films), against a bar of 11% and 64% for predicting no change", "least_change_taken_as_resolved": "26%"}, "refractive index": {"bar": "missed, with an error in a change of 4.1% among films, against a bar of 3.5% and 19% for predicting no change", "least_change_taken_as_resolved": "7%"}, "dielectric constant κ": {"bar": "missed, with an error in a change of 37% (45% among films), against a bar of 15% and 90% for predicting no change", "least_change_taken_as_resolved": "57%"}, "mean bond length": {"bar": "missed, with an error in a change of 2.7% among films, against a bar of 2% and 22% for predicting no change", "least_change_taken_as_resolved": "4%"}, "mean coordination number": {"bar": "missed, with an error in a change of 13% (15% among films), against a bar of 10% and 69% for predicting no change", "least_change_taken_as_resolved": "17%"}}}, "atoms_in_the_cell": {"Hf": 3, "In": 36, "O": 60}, "density_g_per_cm3": 7.131, "youngs_modulus_gpa": 118.2, "mean_coordination": 5.667, "mean_bond_length_angstrom": 2.162, "formation_energy_ev_per_atom": -1.961, "bulk_modulus_gpa": 125.287, "shear_modulus_gpa": 44.014, "failures": [], "structure_from_the_learned_potential": {"cubic_cell_side_angstrom": 10.966, "positions_angstrom": {"Hf": [[6.056, 5.939, 1.084], [10.363, 2.068, 7.159], [1.508, 10.464, 7.725]], "In": [[6.177, 1.133, 3.714], [10.623, 7.737, 8.091], [9.304, 8.175, 0.753], [2.53, 5.788, 10.477], [0.447, 5.261, 4.542], [6.005, 4.357, 4.708], [9.216, 2.777, 4.221], [3.022, 9.603, 4.684], [1.494, 1.8, 4.462], [5.365, 5.496, 8.344], [6.959, 10.514, 0.442], [9.43, 7.846, 4.931], [3.676, 0.998, 1.926], [9.558, 10.766, 2.675], [4.19, 8.861, 0.804], [7.503, 7.798, 8.894], [3.534, 6.425, 4.314], [6.437, 8.89, 3.327], [10.584, 4.93, 9.836], [9.703, 0.042, 9.762], [0.283, 2.697, 1.502], [3.554, 4.018, 2.2], [4.744, 9.826, 8.357], [7.846, 2.538, 0.872], [8.718, 5.227, 6.924], [1.398, 9.968, 0.06], [7.206, 2.164, 7.361], [2.266, 3.945, 7.124], [5.936, 7.664, 6.143], [9.227, 5.338, 1.866], [2.536, 7.006, 7.475], [1.736, 2.241, 9.797], [8.207, 10.362, 6.258], [4.122, 1.435, 6.305], [1.071, 7.387, 2.163], [4.899, 2.136, 9.532]], "O": [[3.329, 5.19, 8.552], [4.638, 8.28, 4.606], [0.327, 0.987, 8.629], [4.22, 5.085, 0.521], [7.23, 4.355, 1.658], [6.187, 6.467, 10.071], [9.26, 6.296, 8.901], [8.008, 1.679, 2.87], [4.99, 2.478, 2.66], [2.776, 10.29, 9.313], [10.333, 6.757, 3.353], [5.397, 7.665, 1.904], [8.719, 0.663, 8.043], [5.518, 10.614, 2.128], [0.544, 3.563, 8.301], [9.504, 9.868, 4.575], [10.377, 4.059, 2.996], [2.103, 5.708, 5.883], [8.917, 0.621, 0.609], [3.32, 0.569, 4.167], [3.496, 2.02, 0.046], [4.921, 5.682, 5.921], [6.562, 10.443, 4.867], [7.906, 6.801, 1.308], [0.076, 3.291, 5.523], [8.027, 9.453, 2.017], [4.406, 7.729, 7.81], [2.978, 2.967, 5.454], [8.77, 1.531, 5.811], [1.107, 6.473, 8.976], [8.047, 4.402, 5.024], [0.828, 0.735, 6.196], [0.678, 1.04, 0.217], [9.092, 8.592, 7.033], [6.602, 9.193, 7.491], [2.079, 5.485, 2.998], [5.984, 3.534, 8.442], [2.434, 7.679, 0.47], [5.927, 2.381, 5.522], [5.476, 9.498, 10.308], [0.165, 9.469, 9.333], [8.389, 9.208, 10.149], [9.621, 3.632, 0.347], [4.991, 5.294, 3.157], [1.335, 4.082, 10.93], [10.644, 6.458, 0.617], [2.142, 2.527, 2.507], [3.352, 10.413, 6.672], [2.784, 10.144, 1.583], [8.891, 3.398, 7.824], [3.101, 2.224, 8.168], [5.502, 0.858, 7.879], [10.753, 1.403, 3.215], [1.285, 8.62, 6.96], [6.524, 1.488, 10.685], [2.035, 8.006, 3.939], [10.3, 6.28, 6.116], [7.381, 7.532, 4.614], [10.92, 9.258, 1.544], [7.04, 6.342, 7.402]]}}, "structure_relaxed_by_dft": {"cubic_cell_side_angstrom": 10.944, "positions_angstrom": {"Hf": [[6.03, 5.928, 1.106], [10.343, 2.067, 7.163], [1.518, 10.443, 7.72]], "In": [[6.164, 1.131, 3.711], [10.601, 7.718, 8.063], [9.269, 8.148, 0.752], [2.517, 5.777, 10.443], [0.452, 5.249, 4.532], [5.988, 4.342, 4.649], [9.202, 2.763, 4.216], [2.971, 9.577, 4.699], [1.498, 1.799, 4.457], [5.353, 5.489, 8.348], [6.948, 10.496, 0.439], [9.412, 7.83, 4.916], [3.669, 0.994, 1.937], [9.541, 10.737, 2.665], [4.179, 8.853, 0.785], [7.476, 7.787, 8.884], [3.531, 6.416, 4.283], [6.414, 8.876, 3.32], [10.547, 4.918, 9.816], [9.692, 0.039, 9.755], [0.278, 2.681, 1.501], [3.53, 4.008, 2.158], [4.75, 9.808, 8.334], [7.819, 2.538, 0.874], [8.692, 5.224, 6.903], [1.399, 9.933, 0.062], [7.192, 2.172, 7.351], [2.26, 3.931, 7.104], [5.92, 7.64, 6.122], [9.203, 5.323, 1.883], [2.537, 6.983, 7.445], [1.739, 2.237, 9.792], [8.194, 10.344, 6.248], [4.127, 1.431, 6.279], [1.06, 7.363, 2.147], [4.881, 2.133, 9.513]], "O": [[3.321, 5.165, 8.527], [4.611, 8.278, 4.601], [0.34, 0.985, 8.622], [4.217, 5.065, 0.484], [7.214, 4.343, 1.685], [6.173, 6.465, 10.065], [9.229, 6.294, 8.889], [7.993, 1.671, 2.864], [4.977, 2.495, 2.678], [2.793, 10.279, 9.314], [10.304, 6.739, 3.339], [5.371, 7.662, 1.902], [8.722, 0.678, 8.037], [5.502, 10.604, 2.114], [0.539, 3.558, 8.287], [9.509, 9.849, 4.562], [10.369, 4.043, 2.993], [2.102, 5.693, 5.854], [8.902, 0.633, 0.616], [3.326, 0.559, 4.172], [3.494, 2.034, 0.07], [4.905, 5.663, 5.875], [6.56, 10.418, 4.856], [7.876, 6.79, 1.336], [0.076, 3.28, 5.521], [8.004, 9.436, 2.013], [4.401, 7.706, 7.811], [2.985, 2.968, 5.435], [8.752, 1.525, 5.808], [1.098, 6.453, 8.949], [8.028, 4.388, 5.007], [0.838, 0.735, 6.192], [0.678, 1.023, 0.227], [9.073, 8.577, 7.011], [6.595, 9.176, 7.468], [2.071, 5.476, 2.966], [5.987, 3.534, 8.451], [2.421, 7.672, 0.453], [5.925, 2.384, 5.511], [5.485, 9.469, 10.276], [0.179, 9.448, 9.293], [8.381, 9.201, 10.125], [9.593, 3.622, 0.345], [4.977, 5.298, 3.105], [1.331, 4.071, 10.917], [10.614, 6.434, 0.613], [2.133, 2.515, 2.509], [3.354, 10.394, 6.674], [2.773, 10.118, 1.597], [8.877, 3.404, 7.818], [3.096, 2.205, 8.152], [5.506, 0.861, 7.865], [10.735, 1.391, 3.215], [1.295, 8.604, 6.929], [6.494, 1.488, 10.668], [2.01, 7.988, 3.92], [10.288, 6.267, 6.107], [7.366, 7.502, 4.593], [10.891, 9.236, 1.528], [7.016, 6.327, 7.388]]}}, "run_times": ["melt and quench on the learned potential PET-MAD-S 1.6 (with VASP's single points, to correct its pressure), 6 runs (99 to 101 atoms): 3,010 to 6,074 s each on 16 vCPUs (AMD EPYC, Intel Xeon).", "r²SCAN+rVV10 relaxation in VASP, 6 runs (99 to 101 atoms): 444 to 3,826 s each on 16 vCPUs (AMD EPYC, Intel Xeon).", "r²SCAN response to a field in VASP, 4 runs (99 to 101 atoms): 1,254 to 2,890 s each on 16 vCPUs (AMD EPYC).", "r²SCAN+rVV10 force constants in VASP, 4 runs (99 to 101 atoms): 763 to 2,194 s each on 16 vCPUs (AMD EPYC, Intel Xeon).", "r²SCAN+rVV10 elastic constants in VASP, 6 runs (99 to 101 atoms): 1,370 to 2,708 s each on 16 vCPUs (AMD EPYC, Intel Xeon).", "HSE06 levels in VASP, 4 runs (99 to 101 atoms): 183 to 427 s each on 16 vCPUs (AMD EPYC, Intel Xeon).", "r²SCAN optical spectrum in VASP, 4 runs (99 to 101 atoms): 1,196 to 2,983 s each on 16 vCPUs (AMD EPYC, Intel Xeon)."]}